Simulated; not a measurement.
{"material": "amorphous SiO₂/largely crystalline HfO₂ with an oxide layer of 50% Ga and 50% Yb", "family": "dipole layers between amorphous silica and largely crystalline hafnia", "design": {"dopant": "Ga", "codopant": "Yb", "share": 50}, "added_cations_1e14_per_cm2": {"Ga": 3.63, "Yb": 3.63}, "method": "Learned potentials made this structure. NEP89 quenched the two films, and PET-MAD relaxed them, and then, with every mass set to 25 u, melted the middle of the stack at 5000 K, held it at 3200 K for 4.5 ps, cooled it to 1400 K in 9 ps and then to 100 K, and relaxed it. r²SCAN in VASP at 420 eV (PAW, Γ point, dipole correction) then relaxed it for up to 12 steps, towards 0.12 eV/Å. Atoms tagged 0 stayed where the potentials put them, and those tagged 2 moved as one body. A threshold shift is the vacuum step of a blank, which is the same stack with a layer of HfO₂, less this stack's. The learned potential is poor for open 4f shells, so it melted Lu in place of Yb, and only the DFT relaxation tells the two apart. There Yb is trivalent, with its 4f electrons held in the core, so their levels are left out of the gap. Our DFT code has no PAW file of Eu, Gd or Yb with 4f in the core, so VASP calculated these cells. The undoped ones are our DFT code's.", "check_against_measurements": "This method missed its check: for six elements, differences between mean shifts were 0.32 V off, where 0.25 was allowed and predicting no change gives 0.44. That supports a large change's direction, and not its size. The other quantities are unchecked. No measured shift was compared for Ga. No measured shift was compared for Yb.", "limits": "There is no silicon channel, gate metal or fixed charge, and the layer was put at the interface by hand. The potentials have no explicit long-range electrostatics. PET-MAD's energies favour large dipoles more than r²SCAN's do, so it probably exaggerates differences between layers. The slab's free faces can set its gap. The melt's height is fixed by an assumed volume for each oxide, which the added thickness mostly repeats.", "note": "This is one small glass. Its step scatters from glass to glass by 0.6 to 1.2 V, depending on the layer, so only the mean of many is a prediction. A state's shares are of its weight inside VASP's PAW spheres, and another division would give other shares.", "zero_of_the_shifts": "The blank only adds HfO₂ to HfO₂, which should shift nothing, yet its vacuum step lies 0.26 ± 0.05 V from that of the stack with no layer, for an unknown cause. So the zero of these shifts is unsure by about that much, and those from the blank were mostly more negative than the measured ones.", "threshold_shift_of_all_cells_V": {"mean": 0.029, "standard_error": 0.077, "cells": 128, "mean_from_the_stack_with_no_layer": 0.294}, "r2SCAN": {"vacuum_step_hafnia_less_silica_eV": -2.778, "slab_gap_eV": 3.384, "highest_filled_state_shares": {"O": 0.95, "Si": 0.0, "Hf": 0.0, "Yb": 0.04, "Ga": 0.01}, "lowest_empty_state_shares": {"O": 0.15, "Si": 0.0, "Hf": 0.84, "Yb": 0.0, "Ga": 0.0}, "threshold_shift_V": 0.917, "largest_force_left_eV_per_angstrom": 0.091, "dopants": {"Ga": {"effective_coordination_number": 4.01, "oxygen_bond_angstrom": 1.854, "share_of_its_oxygens_on_Si": 0.53, "share_of_its_oxygens_on_Hf": 0.4}, "Yb": {"effective_coordination_number": 5.78, "oxygen_bond_angstrom": 2.211, "share_of_its_oxygens_on_Si": 0.35, "share_of_its_oxygens_on_Hf": 0.65}}, "Si_O_Si_bridges": 40, "oxygens_on_one_Si": 16, "O_O_bonds": 0}, "structure_from_the_learned_potentials": {"cell_angstrom": [10.5, 10.5, 29.0], "elements": "O O O O Si O Si O O O O O Si O O Si Si Si O Si Si O O O Si O Si O O Si O O O Si O O O O O Si Si O O Si O O O O O Si Si O O O O O O Si Si O Si O O O Si Si O O Si O O Si O Hf Hf O O O O O O O O O O O O Hf O O Hf Hf O O O Hf Hf O O Hf O Hf Hf O Hf Hf Hf Hf O O Hf O Hf O O O O O O O O O O Hf O O O O Hf Hf Hf Hf O O O O Hf O Hf O O Hf O O O O Yb O O Ga O O Yb O O O O O O Ga Ga Yb Ga Yb", "tags": "01001111001000010100011011110001001000001110110010001011111100011010110121211222221112211222122211121112112111222212111121112122211212222221211111111111111111111111", "positions_angstrom": [[7.958, 3.794, 7.785], [6.307, 8.827, 10.233], [5.118, 6.359, 5.485], [9.864, 5.05, 6.234], [2.893, 9.734, 9.688], [0.701, 2.844, 9.832], [3.011, 4.744, 11.083], [5.897, 0.166, 12.218], [9.252, 0.925, 7.937], [0.346, 1.408, 5.804], [4.502, 4.519, 11.63], [6.62, 9.999, 7.799], [1.799, 3.466, 8.748], [5.679, 4.941, 7.574], [5.818, 0.955, 5.626], [2.989, 4.191, 15.406], [1.825, 1.175, 6.481], [6.967, 9.943, 11.265], [1.164, 7.209, 6.692], [4.845, 2.131, 6.177], [5.746, 4.946, 5.941], [6.302, 3.588, 9.864], [1.925, 4.3, 12.185], [1.703, 10.051, 6.487], [0.918, 1.37, 10.51], [8.518, 6.293, 13.503], [8.46, 5.76, 11.935], [6.924, 5.355, 11.686], [5.318, 7.782, 7.815], [0.31, 5.913, 7.266], [3.46, 8.271, 6.14], [0.875, 1.723, 12.093], [8.858, 8.914, 8.966], [5.643, 9.071, 8.748], [0.523, 7.793, 10.287], [2.117, 8.838, 8.566], [7.311, 4.863, 5.477], [4.976, 3.59, 5.425], [1.847, 2.175, 7.769], [2.095, 8.552, 6.967], [9.594, 7.545, 9.593], [0.3, 1.26, 16.196], [8.33, 9.118, 15.066], [9.296, 1.217, 6.307], [9.474, 4.524, 11.787], [3.045, 3.889, 9.657], [4.357, 10.012, 9.066], [9.771, 6.56, 8.292], [8.708, 6.879, 10.768], [6.4, 3.652, 8.258], [5.002, 7.804, 6.215], [8.697, 2.614, 5.731], [10.403, 10.058, 13.786], [8.28, 0.032, 5.758], [7.744, 0.452, 10.223], [8.045, 0.844, 16.619], [2.685, 6.283, 10.687], [8.985, 0.019, 9.262], [8.367, 9.769, 16.534], [7.02, 6.579, 16.702], [6.719, 10.214, 6.162], [3.318, 1.574, 5.903], [5.481, 2.404, 7.687], [10.295, 0.281, 10.17], [8.83, 10.003, 13.678], [8.514, 4.124, 6.289], [2.315, 0.7, 10.047], [6.064, 8.851, 5.537], [6.032, 4.044, 11.421], [8.116, 9.394, 12.352], [1.253, 4.799, 7.999], [1.831, 7.562, 11.23], [6.164, 2.466, 21.751], [8.671, 9.441, 19.497], [7.629, 2.464, 23.144], [10.374, 2.93, 14.16], [9.925, 4.216, 19.917], [0.911, 5.967, 21.754], [0.912, 9.471, 21.751], [0.914, 2.47, 21.761], [8.887, 9.48, 21.554], [3.675, 7.72, 23.51], [6.649, 2.599, 18.085], [4.913, 0.682, 19.824], [2.819, 8.855, 11.029], [6.481, 4.212, 23.573], [3.638, 9.481, 21.555], [0.75, 0.974, 18.218], [1.82, 9.787, 17.83], [3.674, 4.218, 23.521], [5.051, 7.715, 22.045], [7.634, 5.964, 23.143], [9.724, 5.867, 17.818], [1.236, 7.719, 23.563], [8.89, 2.468, 21.562], [5.045, 0.717, 22.043], [9.114, 2.331, 15.558], [5.763, 1.428, 15.206], [3.065, 0.177, 15.217], [10.295, 0.72, 22.046], [7.536, 0.66, 19.432], [8.588, 6.154, 15.439], [5.923, 7.705, 18.092], [6.487, 7.715, 23.569], [3.502, 6.084, 19.473], [6.087, 0.734, 17.921], [7.634, 9.468, 23.14], [3.561, 2.29, 19.389], [10.058, 0.569, 19.794], [4.527, 9.27, 17.7], [2.384, 5.967, 23.14], [6.161, 9.466, 21.755], [2.382, 2.468, 23.148], [8.921, 4.219, 23.517], [4.281, 3.8, 16.362], [1.23, 0.717, 23.572], [2.28, 0.736, 19.792], [9.584, 9.354, 17.576], [1.78, 2.732, 18.433], [7.39, 4.593, 19.215], [8.921, 0.716, 23.518], [10.015, 7.802, 19.863], [4.32, 4.153, 19.825], [8.739, 6.022, 19.518], [6.478, 0.717, 23.569], [7.058, 9.342, 17.453], [3.672, 0.72, 23.517], [1.233, 4.221, 23.575], [10.299, 7.72, 22.041], [8.299, 2.725, 19.402], [3.315, 9.522, 19.464], [10.298, 4.216, 22.049], [2.376, 7.744, 16.256], [8.888, 5.97, 21.557], [8.926, 7.721, 23.51], [3.641, 5.964, 21.557], [2.383, 9.471, 23.138], [3.639, 2.472, 21.563], [5.046, 4.213, 22.048], [1.782, 5.588, 18.656], [6.162, 5.963, 21.758], [0.552, 4.283, 17.886], [4.836, 7.788, 19.903], [8.228, 1.051, 13.979], [2.325, 7.835, 19.467], [7.48, 7.69, 19.406], [6.13, 4.497, 17.191], [10.325, 6.957, 15.717], [8.197, 4.166, 15.833], [0.31, 3.523, 12.408], [6.415, 2.961, 12.538], [4.778, 6.083, 17.928], [1.285, 1.088, 14.182], [1.514, 4.506, 16.143], [3.288, 5.452, 14.518], [9.584, 2.692, 17.85], [2.793, 2.707, 14.705], [4.178, 1.467, 17.577], [1.43, 7.477, 12.759], [3.054, 9.378, 16.426], [4.06, 1.766, 15.689], [0.794, 7.625, 17.809], [6.378, 1.426, 13.45], [1.628, 6.681, 14.585]]}, "structure_after_r2SCAN": {"cell_angstrom": [10.5, 10.5, 29.0], "elements": "O O O O Si O Si O O O O O Si O O Si Si Si O Si Si O O O Si O Si O O Si O O O Si O O O O O Si Si O O Si O O O O O Si Si O O O O O O Si Si O Si O O O Si Si O O Si O O Si O Hf Hf O O O O O O O O O O O O Hf O O Hf Hf O O O Hf Hf O O Hf O Hf Hf O Hf Hf Hf Hf O O Hf O Hf O O O O O O O O O O Hf O O O O Hf Hf Hf Hf O O O O Hf O Hf O O Hf O O O O Yb O O Ga O O Yb O O O O O O Ga Ga Yb Ga Yb", "tags": "01001111001000010100011011110001001000001110110010001011111100011010110121211222221112211222122211121112112111222212111121112122211212222221211111111111111111111111", "positions_angstrom": [[7.958, 3.794, 7.785], [6.299, 8.744, 10.197], [5.118, 6.359, 5.485], [9.864, 5.05, 6.234], [2.889, 9.761, 9.649], [0.636, 2.863, 9.77], [3.003, 4.83, 11.07], [5.893, 0.024, 12.184], [9.252, 0.925, 7.937], [0.346, 1.408, 5.804], [4.469, 4.542, 11.624], [6.62, 9.999, 7.799], [1.799, 3.466, 8.748], [5.679, 4.941, 7.574], [5.818, 0.955, 5.626], [3.185, 4.046, 15.139], [1.825, 1.175, 6.481], [6.956, 9.877, 11.17], [1.164, 7.209, 6.692], [4.845, 2.131, 6.177], [5.746, 4.946, 5.941], [6.275, 3.57, 9.869], [1.86, 4.538, 12.21], [1.703, 10.051, 6.487], [0.889, 1.381, 10.415], [8.66, 6.202, 13.358], [8.448, 5.683, 11.812], [6.9, 5.279, 11.731], [5.318, 7.782, 7.815], [0.31, 5.913, 7.266], [3.46, 8.271, 6.14], [1.001, 1.803, 11.97], [8.858, 8.914, 8.966], [5.643, 9.071, 8.748], [0.487, 7.809, 10.296], [2.117, 8.838, 8.566], [7.311, 4.863, 5.477], [4.976, 3.59, 5.425], [1.847, 2.175, 7.769], [2.095, 8.552, 6.967], [9.575, 7.542, 9.571], [0.371, 1.125, 15.874], [8.47, 9.025, 14.732], [9.296, 1.217, 6.307], [9.42, 4.424, 11.571], [2.996, 3.878, 9.718], [4.357, 10.012, 9.066], [9.771, 6.56, 8.292], [8.647, 6.822, 10.675], [6.4, 3.652, 8.258], [5.002, 7.804, 6.215], [8.697, 2.614, 5.731], [10.509, 10.047, 13.42], [8.28, 0.032, 5.758], [7.661, 0.455, 10.151], [8.161, 0.718, 16.306], [2.715, 6.354, 10.597], [8.947, 0.023, 9.244], [8.485, 9.651, 16.195], [7.156, 6.48, 16.42], [6.719, 10.214, 6.162], [3.318, 1.574, 5.903], [5.481, 2.404, 7.687], [10.222, 0.315, 10.205], [8.947, 9.937, 13.384], [8.514, 4.124, 6.289], [2.27, 0.721, 9.923], [6.064, 8.851, 5.537], [5.978, 4.0, 11.424], [8.183, 9.308, 12.117], [1.253, 4.799, 7.999], [1.843, 7.618, 11.166], [6.136, 2.351, 21.293], [8.653, 9.322, 19.068], [7.601, 2.348, 22.685], [10.434, 2.94, 14.0], [9.961, 4.121, 19.492], [0.883, 5.851, 21.296], [0.883, 9.355, 21.292], [0.886, 2.354, 21.302], [8.859, 9.364, 21.095], [3.647, 7.605, 23.052], [6.669, 2.468, 17.686], [4.914, 0.563, 19.436], [2.81, 8.927, 11.011], [6.453, 4.096, 23.115], [3.61, 9.365, 21.096], [0.814, 0.819, 17.853], [1.905, 9.664, 17.391], [3.645, 4.103, 23.062], [5.023, 7.599, 21.586], [7.606, 5.848, 22.684], [9.727, 5.668, 17.359], [1.208, 7.604, 23.105], [8.861, 2.352, 21.103], [5.017, 0.601, 21.585], [9.166, 2.248, 15.294], [5.853, 1.117, 15.159], [3.132, 0.021, 14.813], [10.267, 0.604, 21.587], [7.552, 0.533, 18.982], [8.752, 6.011, 15.268], [5.973, 7.588, 17.696], [6.458, 7.599, 23.111], [3.538, 5.986, 19.027], [6.146, 0.618, 17.384], [7.606, 9.353, 22.682], [3.598, 2.179, 18.965], [10.061, 0.458, 19.388], [4.631, 9.128, 17.248], [2.355, 5.851, 22.682], [6.133, 9.35, 21.296], [2.354, 2.352, 22.69], [8.893, 4.103, 23.059], [4.361, 3.544, 16.173], [1.202, 0.601, 23.114], [2.301, 0.61, 19.371], [9.697, 9.239, 17.229], [1.819, 2.605, 18.048], [7.427, 4.456, 18.808], [8.892, 0.6, 23.06], [10.028, 7.652, 19.428], [4.352, 4.045, 19.41], [8.761, 5.901, 19.069], [6.45, 0.601, 23.111], [7.181, 9.206, 17.107], [3.644, 0.604, 23.058], [1.205, 4.105, 23.116], [10.27, 7.604, 21.583], [8.311, 2.573, 18.971], [3.384, 9.444, 18.998], [10.269, 4.1, 21.591], [2.496, 7.524, 15.937], [8.86, 5.854, 21.099], [8.898, 7.605, 23.052], [3.613, 5.849, 21.099], [2.354, 9.356, 22.68], [3.61, 2.356, 21.104], [5.018, 4.097, 21.59], [1.787, 5.484, 18.303], [6.134, 5.847, 21.3], [0.63, 4.151, 17.517], [4.873, 7.674, 19.476], [8.317, 0.982, 13.718], [2.408, 7.739, 19.024], [7.507, 7.561, 19.034], [6.227, 4.388, 16.825], [10.496, 6.865, 15.424], [8.187, 4.033, 15.552], [0.317, 3.554, 12.247], [6.264, 2.888, 12.561], [4.85, 5.964, 17.519], [1.371, 1.023, 13.937], [1.678, 4.371, 15.812], [3.604, 5.339, 14.355], [9.633, 2.595, 17.463], [2.96, 2.604, 14.35], [4.147, 1.207, 17.242], [1.511, 7.515, 12.704], [3.139, 9.177, 15.983], [4.093, 1.572, 15.398], [0.86, 7.523, 17.409], [6.443, 1.293, 13.349], [1.76, 6.36, 14.296]]}, "run_times": ["melt and quench of 2 cells with the learned potential PET-MAD, 64 runs (164 atoms): 2,583 to 5,877 s each on 4 vCPUs (AMD EPYC, Intel Xeon).", "r²SCAN relaxation in VASP, 128 runs (164 atoms): 961 to 6,635 s each on 16 vCPUs (AMD EPYC, Intel Xeon).", "HSE06 single point in VASP, 4 runs (164 atoms): 1,147 to 1,885 s each on 16 vCPUs (AMD EPYC, Intel Xeon)."]}